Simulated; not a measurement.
{"material": "amorphous Ta₀.₉Si₀.₁O₂.₄₅ on GaN", "family": "amorphous insulators on GaN and silicon carbide", "design": {"channel": "GaN", "host": "Ta", "guest": "Si", "share": 0.1, "nitrogen": 0}, "what": "one periodic stack of amorphous Ta₀.₉Si₀.₁O₂.₄₅ and GaN(0001), with two interfaces", "formula": "Ga120Ta28H18N120O85Si3", "method": "Quenched from the melt with the learned potential PET-MAD, and partly relaxed in r²SCAN with the channel's inner planes held. The barriers use this stack's line-up, HSE06 edges for the channel, and dielectric-dependent PBE0 edges for the vibrating glass. The channel is two mirrored halves, whose backs are capped with hydrogen and face each other across a gap.", "check_against_measurements": {"summary": "Barriers for holes were compared with 18 photoemission values from three groups, mostly of simple oxides on GaN. A change of insulator within one group's values was 0.63 eV off, against 1.03 eV for predicting no change, but among the metal oxides alone it was hardly better than predicting no change. Barriers for electrons failed the same check (1.6 eV off, no better than no change), and oxynitrides, the interface's own dipole and the other properties are unchecked.", "properties": {"barrier for holes": {"bar": "missed, with an error in a change of 0.63 eV, where 0.5 was allowed and predicting no change gives 1.03", "least_change_taken_as_resolved": "0.65 eV"}}, "failed": {"barrier for electrons": "an error in a change of 1.63 eV, against a bar of 0.50 and 1.60 for predicting no change"}}, "known_limit": "Against 12 measured cases on GaN and SiC, ten of this method's conduction edges were within about 0.8 eV, as often high as low. MgO's was about 3 eV too low, and that of an oxide of Al and Ti 1.5 eV too high. So a change in the barrier for electrons between insulators was no better than predicting none.", "caveats": ["By our own rule, a cell is partly crystallised if its cations' strongest Bragg peak is over half a perfect crystal's. Glassy ones have 0.15 to 0.4 of it, and some lie between.", "The hybrid's gaps of these glasses can miss those of real films by about 2 eV either way. Silica's is 9.9 eV against a measured 8.9 (Afanas'ev and Stesmans, 2000), and MgO's barriers on GaN are 2.3 eV for holes and 0.1 for electrons, against a measured 1.2 and 2.8 (Supardan and colleagues, 2019)."], "against_photoemission": "This very pair wasn't compared. In the check's Ta₂O₅ on GaN, the insulator's conduction edge over the channel's valence edge is 0.78 eV above one group's measured value, and the barrier for holes is 0.44 eV above one group's measured value. This design may miss by another amount.", "quench_ps": 13.8, "partly_crystallised": false, "strongest_bragg_peak_of_the_cations": 0.207, "barriers_ev": {"electrons": 0.939, "holes": 1.696}, "r2scan_gap_at_one_k_point_ev": 2.4, "largest_force_left_ev_angstrom": 0.107, "structure_from_learned_potential": {"lattice_angstrom": [[9.567, 5.524, 0.0], [-9.567, 5.524, 0.0], [0.0, 0.0, 47.927]], "sites_fractional": [["Ga", 0.0045, 0.5031, 0.5845], ["Ga", 0.1737, 0.8384, 0.585], ["Ga", 0.006, 0.0065, 0.585], ["Ga", 0.1704, 0.3364, 0.5843], ["Ga", 0.3399, 0.67, 0.5855], ["Ga", 0.3337, 0.1716, 0.5852], ["Ga", 0.5054, 0.5058, 0.586], ["Ga", 0.6732, 0.8398, 0.5846], ["Ga", 0.5045, 0.0048, 0.5845], ["Ga", 0.6691, 0.3378, 0.5862], ["Ga", 0.8404, 0.6713, 0.5852], ["Ga", 0.8382, 0.1698, 0.5839], ["N", 0.1734, 0.6708, 0.572], ["N", 0.338, 0.0055, 0.5722], ["N", 0.1698, 0.1707, 0.5699], ["N", 0.3382, 0.505, 0.5721], ["N", 0.504, 0.8373, 0.5716], ["N", 0.5034, 0.338, 0.5727], ["N", 0.6745, 0.6726, 0.5721], ["N", 0.8386, 0.0035, 0.5711], ["N", 0.6695, 0.1719, 0.5722], ["N", 0.8356, 0.5015, 0.5721], ["N", 0.0072, 0.8387, 0.5721], ["N", 0.0032, 0.3374, 0.5717], ["Ga", 0.168, 0.6673, 0.5313], ["Ga", 0.3337, 0.0009, 0.5314], ["Ga", 0.1669, 0.1669, 0.5306], ["Ga", 0.3341, 0.5007, 0.5314], ["Ga", 0.5003, 0.8336, 0.5312], ["Ga", 0.5002, 0.3339, 0.5318], ["Ga", 0.6678, 0.6674, 0.5315], ["Ga", 0.8343, 0.0002, 0.5309], ["Ga", 0.6669, 0.1677, 0.5314], ["Ga", 0.8332, 0.4999, 0.5315], ["Ga", 0.0011, 0.8344, 0.5314], ["Ga", 0.0007, 0.3339, 0.5311], ["N", 0.0, 0.5, 0.5179], ["N", 0.1667, 0.8333, 0.5179], ["N", 0.0, 0.0, 0.5179], ["N", 0.1667, 0.3333, 0.5179], ["N", 0.3333, 0.6667, 0.5179], ["N", 0.3333, 0.1667, 0.5179], ["N", 0.5, 0.5, 0.5179], ["N", 0.6667, 0.8333, 0.5179], ["N", 0.5, 0.0, 0.5179], ["N", 0.6667, 0.3333, 0.5179], ["N", 0.8333, 0.6667, 0.5179], ["N", 0.8333, 0.1667, 0.5179], ["Ga", 0.0, 0.5, 0.477], ["Ga", 0.1667, 0.8333, 0.477], ["Ga", 0.0, 0.0, 0.477], ["Ga", 0.1667, 0.3333, 0.477], ["Ga", 0.3333, 0.6667, 0.477], ["Ga", 0.3333, 0.1667, 0.477], ["Ga", 0.5, 0.5, 0.477], ["Ga", 0.6667, 0.8333, 0.477], ["Ga", 0.5, 0.0, 0.477], ["Ga", 0.6667, 0.3333, 0.477], ["Ga", 0.8333, 0.6667, 0.477], ["Ga", 0.8333, 0.1667, 0.477], ["N", 0.1667, 0.6667, 0.4637], ["N", 0.3333, 1.0, 0.4637], ["N", 0.1667, 0.1667, 0.4637], ["N", 0.3333, 0.5, 0.4637], ["N", 0.5, 0.8333, 0.4637], ["N", 0.5, 0.3333, 0.4637], ["N", 0.6667, 0.6667, 0.4637], ["N", 0.8333, 1.0, 0.4637], ["N", 0.6667, 0.1667, 0.4637], ["N", 0.8333, 0.5, 0.4637], ["N", 0.0, 0.8333, 0.4637], ["N", 1.0, 0.3333, 0.4637], ["Ga", 0.1667, 0.6667, 0.4228], ["Ga", 0.3333, 1.0, 0.4228], ["Ga", 0.1667, 0.1667, 0.4228], ["Ga", 0.3333, 0.5, 0.4228], ["Ga", 0.5, 0.8333, 0.4228], ["Ga", 0.5, 0.3333, 0.4228], ["Ga", 0.6667, 0.6667, 0.4228], ["Ga", 0.8333, 1.0, 0.4228], ["Ga", 0.6667, 0.1667, 0.4228], ["Ga", 0.8333, 0.5, 0.4228], ["Ga", 0.0, 0.8333, 0.4228], ["Ga", 1.0, 0.3333, 0.4228], ["N", 0.0, 0.5, 0.4095], ["N", 0.1667, 0.8333, 0.4095], ["N", 0.0, 0.0, 0.4095], ["N", 0.1667, 0.3333, 0.4095], ["N", 0.3333, 0.6667, 0.4095], ["N", 0.3333, 0.1667, 0.4095], ["N", 0.5, 0.5, 0.4095], ["N", 0.6667, 0.8333, 0.4095], ["N", 0.5, 0.0, 0.4095], ["N", 0.6667, 0.3333, 0.4095], ["N", 0.8333, 0.6667, 0.4095], ["N", 0.8333, 0.1667, 0.4095], ["Ga", 0.0, 0.5, 0.3687], ["Ga", 0.1667, 0.8333, 0.3687], ["Ga", 0.0, 0.0, 0.3687], ["Ga", 0.1667, 0.3333, 0.3687], ["Ga", 0.3333, 0.6667, 0.3687], ["Ga", 0.3333, 0.1667, 0.3687], ["Ga", 0.5, 0.5, 0.3687], ["Ga", 0.6667, 0.8333, 0.3687], ["Ga", 0.5, 0.0, 0.3687], ["Ga", 0.6667, 0.3333, 0.3687], ["Ga", 0.8333, 0.6667, 0.3687], ["Ga", 0.8333, 0.1667, 0.3687], ["N", 0.1667, 0.6667, 0.3553], ["N", 0.3333, 1.0, 0.3553], ["N", 0.1667, 0.1667, 0.3553], ["N", 0.3333, 0.5, 0.3553], ["N", 0.5, 0.8333, 0.3553], ["N", 0.5, 0.3333, 0.3553], ["N", 0.6667, 0.6667, 0.3553], ["N", 0.8333, 1.0, 0.3553], ["N", 0.6667, 0.1667, 0.3553], ["N", 0.8333, 0.5, 0.3553], ["N", 0.0, 0.8333, 0.3553], ["N", 1.0, 0.3333, 0.3553], ["H", 0.3333, 1.0, 0.334], ["H", 0.1667, 0.1667, 0.334], ["H", 0.3333, 0.5, 0.334], ["H", 0.5, 0.8333, 0.334], ["H", 0.6667, 0.6667, 0.334], ["H", 0.6667, 0.1667, 0.334], ["H", 0.8333, 0.5, 0.334], ["H", 0.0, 0.8333, 0.334], ["H", 1.0, 0.3333, 0.334], ["Ga", 0.9998, 0.5032, 0.0006], ["Ga", 0.167, 0.8357, 0.0014], ["Ga", 0.9994, 0.0037, 0.001], ["Ga", 0.1625, 0.3324, 0.0012], ["Ga", 0.3345, 0.6676, 0.0012], ["Ga", 0.3342, 0.1726, 0.002], ["Ga", 0.504, 0.5077, 0.001], ["Ga", 0.6706, 0.8359, 0.9991], ["Ga", 0.4951, 0.9988, 0.9987], ["Ga", 0.6589, 0.3285, 0.9977], ["Ga", 0.8338, 0.669, 0.0001], ["Ga", 0.8256, 0.1665, 0.9988], ["N", 0.1669, 0.668, 0.0143], ["N", 0.3334, 0.0046, 0.0137], ["N", 0.1664, 0.1699, 0.0147], ["N", 0.3322, 0.4982, 0.0137], ["N", 0.502, 0.8353, 0.0125], ["N", 0.5023, 0.3392, 0.0138], ["N", 0.6689, 0.6711, 0.0143], ["N", 0.8326, 0.0047, 0.0131], ["N", 0.66, 0.1659, 0.0132], ["N", 0.8288, 0.4968, 0.0117], ["N", 0.0003, 0.8365, 0.0135], ["N", 0.9948, 0.3325, 0.0129], ["Ga", 0.1668, 0.6667, 0.0545], ["Ga", 0.3341, 0.0008, 0.0542], ["Ga", 0.1668, 0.1671, 0.0548], ["Ga", 0.3335, 0.4994, 0.0543], ["Ga", 0.5011, 0.8343, 0.0536], ["Ga", 0.5013, 0.3345, 0.0542], ["Ga", 0.6672, 0.6676, 0.0544], ["Ga", 0.833, 0.0008, 0.0538], ["Ga", 0.6656, 0.1668, 0.0536], ["Ga", 0.8319, 0.4989, 0.0533], ["Ga", 0.0001, 0.8338, 0.0542], ["Ga", 0.9987, 0.3326, 0.0539], ["N", 0.0, 0.5, 0.0675], ["N", 0.1667, 0.8333, 0.0675], ["N", 0.0, 0.0, 0.0675], ["N", 0.1667, 0.3333, 0.0675], ["N", 0.3333, 0.6667, 0.0675], ["N", 0.3333, 0.1667, 0.0675], ["N", 0.5, 0.5, 0.0675], ["N", 0.6667, 0.8333, 0.0675], ["N", 0.5, 0.0, 0.0675], ["N", 0.6667, 0.3333, 0.0675], ["N", 0.8333, 0.6667, 0.0675], ["N", 0.8333, 0.1667, 0.0675], ["Ga", 0.0, 0.5, 0.1084], ["Ga", 0.1667, 0.8333, 0.1084], ["Ga", 0.0, 0.0, 0.1084], ["Ga", 0.1667, 0.3333, 0.1084], ["Ga", 0.3333, 0.6667, 0.1084], ["Ga", 0.3333, 0.1667, 0.1084], ["Ga", 0.5, 0.5, 0.1084], ["Ga", 0.6667, 0.8333, 0.1084], ["Ga", 0.5, 0.0, 0.1084], ["Ga", 0.6667, 0.3333, 0.1084], ["Ga", 0.8333, 0.6667, 0.1084], ["Ga", 0.8333, 0.1667, 0.1084], ["N", 0.1667, 0.6667, 0.1217], ["N", 0.3333, 1.0, 0.1217], ["N", 0.1667, 0.1667, 0.1217], ["N", 0.3333, 0.5, 0.1217], ["N", 0.5, 0.8333, 0.1217], ["N", 0.5, 0.3333, 0.1217], ["N", 0.6667, 0.6667, 0.1217], ["N", 0.8333, 1.0, 0.1217], ["N", 0.6667, 0.1667, 0.1217], ["N", 0.8333, 0.5, 0.1217], ["N", 0.0, 0.8333, 0.1217], ["N", 1.0, 0.3333, 0.1217], ["Ga", 0.1667, 0.6667, 0.1626], ["Ga", 0.3333, 1.0, 0.1626], ["Ga", 0.1667, 0.1667, 0.1626], ["Ga", 0.3333, 0.5, 0.1626], ["Ga", 0.5, 0.8333, 0.1626], ["Ga", 0.5, 0.3333, 0.1626], ["Ga", 0.6667, 0.6667, 0.1626], ["Ga", 0.8333, 1.0, 0.1626], ["Ga", 0.6667, 0.1667, 0.1626], ["Ga", 0.8333, 0.5, 0.1626], ["Ga", 0.0, 0.8333, 0.1626], ["Ga", 1.0, 0.3333, 0.1626], ["N", 0.0, 0.5, 0.1759], ["N", 0.1667, 0.8333, 0.1759], ["N", 0.0, 0.0, 0.1759], ["N", 0.1667, 0.3333, 0.1759], ["N", 0.3333, 0.6667, 0.1759], ["N", 0.3333, 0.1667, 0.1759], ["N", 0.5, 0.5, 0.1759], ["N", 0.6667, 0.8333, 0.1759], ["N", 0.5, 0.0, 0.1759], ["N", 0.6667, 0.3333, 0.1759], ["N", 0.8333, 0.6667, 0.1759], ["N", 0.8333, 0.1667, 0.1759], ["Ga", 0.0, 0.5, 0.2168], ["Ga", 0.1667, 0.8333, 0.2168], ["Ga", 0.0, 0.0, 0.2168], ["Ga", 0.1667, 0.3333, 0.2168], ["Ga", 0.3333, 0.6667, 0.2168], ["Ga", 0.3333, 0.1667, 0.2168], ["Ga", 0.5, 0.5, 0.2168], ["Ga", 0.6667, 0.8333, 0.2168], ["Ga", 0.5, 0.0, 0.2168], ["Ga", 0.6667, 0.3333, 0.2168], ["Ga", 0.8333, 0.6667, 0.2168], ["Ga", 0.8333, 0.1667, 0.2168], ["N", 0.1667, 0.6667, 0.2301], ["N", 0.3333, 1.0, 0.2301], ["N", 0.1667, 0.1667, 0.2301], ["N", 0.3333, 0.5, 0.2301], ["N", 0.5, 0.8333, 0.2301], ["N", 0.5, 0.3333, 0.2301], ["N", 0.6667, 0.6667, 0.2301], ["N", 0.8333, 1.0, 0.2301], ["N", 0.6667, 0.1667, 0.2301], ["N", 0.8333, 0.5, 0.2301], ["N", 0.0, 0.8333, 0.2301], ["N", 1.0, 0.3333, 0.2301], ["H", 0.3333, 1.0, 0.2514], ["H", 0.1667, 0.1667, 0.2514], ["H", 0.3333, 0.5, 0.2514], ["H", 0.5, 0.8333, 0.2514], ["H", 0.6667, 0.6667, 0.2514], ["H", 0.6667, 0.1667, 0.2514], ["H", 0.8333, 0.5, 0.2514], ["H", 0.0, 0.8333, 0.2514], ["H", 1.0, 0.3333, 0.2514], ["O", 0.8243, 0.7149, 0.7152], ["Ta", 0.4947, 0.3701, 0.9399], ["O", 0.1133, 0.4741, 0.9067], ["O", 0.9112, 0.5406, 0.6739], ["Ta", 0.7433, 0.7263, 0.9368], ["O", 0.1624, 0.0929, 0.7907], ["O", 0.3643, 0.363, 0.8684], ["Ta", 0.3885, 0.092, 0.7065], ["O", 0.412, 0.549, 0.6759], ["O", 0.3017, 0.6633, 0.7234], ["O", 0.2456, 0.0817, 0.8719], ["O", 0.8866, 0.682, 0.6224], ["Ta", 0.7388, 0.0636, 0.7896], ["O", 0.0305, 0.5147, 0.9621], ["O", 0.5036, 0.2887, 0.9041], ["O", 0.7583, 0.2584, 0.7899], ["O", 0.5268, 0.8498, 0.6649], ["Ta", 0.4352, 0.2241, 0.8675], ["O", 0.7091, 0.7318, 0.6681], ["O", 0.6701, 0.4343, 0.6893], ["O", 0.4741, 0.0807, 0.8562], ["O", 0.145, 0.3362, 0.9606], ["Ta", 0.7111, 0.0182, 0.6476], ["Ta", 0.6432, 0.1361, 0.9344], ["O", 0.1223, 0.5233, 0.7673], ["O", 0.2493, 0.7813, 0.8555], ["O", 0.4878, 0.2155, 0.7697], ["Ta", 0.3456, 0.1236, 0.7971], ["O", 0.4935, 0.9932, 0.624], ["O", 0.4238, 0.5923, 0.7666], ["O", 0.3468, 0.9688, 0.8084], ["Ta", 0.7951, 0.7817, 0.8524], ["O", 0.5058, 0.8533, 0.8722], ["O", 0.949, 0.5558, 0.8815], ["O", 0.4323, 0.5349, 0.8213], ["O", 0.4086, 0.2467, 0.8254], ["Ta", 0.0151, 0.6645, 0.6442], ["O", 0.8452, 0.6839, 0.9624], ["O", 0.0659, 0.1185, 0.9054], ["O", 0.6714, 0.8637, 0.6226], ["O", 0.1713, 0.3188, 0.6217], ["Si", 0.6318, 0.8777, 0.8933], ["O", 0.7537, 0.9066, 0.8699], ["O", 0.7002, 0.7367, 0.818], ["O", 0.7464, 0.3037, 0.9111], ["O", 0.9325, 0.1192, 0.7912], ["O", 0.6591, 0.3446, 0.6253], ["Ta", 0.0782, 0.9556, 0.8928], ["Ta", 0.8414, 0.557, 0.7096], ["O", 0.161, 0.1876, 0.6672], ["Ta", 0.6242, 0.2928, 0.6621], ["O", 0.7423, 0.6198, 0.8699], ["Ta", 0.5287, 0.705, 0.7969], ["Ta", 0.1737, 0.5115, 0.944], ["O", 0.2697, 0.7197, 0.9182], ["O", 0.4585, 0.0401, 0.9129], ["O", 0.6051, 0.2914, 0.9588], ["O", 0.5654, 0.1841, 0.7191], ["Ta", 0.5249, 0.6637, 0.6508], ["O", 0.5446, 0.5308, 0.9622], ["Ta", 0.6669, 0.2507, 0.7571], ["Si", 0.1026, 0.203, 0.7922], ["O", 0.3699, 0.6932, 0.6253], ["Ta", 0.2382, 0.4921, 0.7491], ["O", 0.679, 0.5262, 0.9201], ["Ta", 0.4321, 0.9062, 0.8418], ["Ta", 0.2962, 0.9039, 0.9313], ["O", 0.2807, 0.9304, 0.7303], ["Ta", 0.8755, 0.8585, 0.686], ["O", 0.1456, 0.3621, 0.7158], ["O", 0.04, 0.6585, 0.7196], ["O", 0.6835, 0.1646, 0.6675], ["O", 0.333, 0.6372, 0.9635], ["O", 0.7879, 0.4268, 0.7397], ["O", 0.2171, 0.5392, 0.8593], ["O", 0.6737, 0.0852, 0.7524], ["O", 0.1469, 0.2853, 0.822], ["O", 0.7097, 0.8343, 0.962], ["O", 0.027, 0.0367, 0.6226], ["Ta", 0.3631, 0.84, 0.6462], ["O", 0.8974, 0.8366, 0.9124], ["O", 0.1907, 0.6978, 0.6697], ["O", 0.14, 0.8191, 0.9001], ["O", 0.02, 0.5302, 0.6224], ["O", 0.6323, 0.0157, 0.8211], ["O", 0.1963, 0.839, 0.9641], ["O", 0.9904, 0.8832, 0.8555], ["O", 0.0332, 0.0548, 0.9642], ["O", 0.6591, 0.8728, 0.7777], ["O", 0.0085, 0.8315, 0.6699], ["Ta", 0.1671, 0.1777, 0.9394], ["O", 0.8161, 0.1509, 0.6216], ["O", 0.296, 0.1917, 0.7184], ["O", 0.991, 0.0229, 0.7128], ["O", 0.7752, 0.1647, 0.9617], ["O", 0.6448, 0.357, 0.8597], ["O", 0.4225, 0.7691, 0.8127], ["O", 0.4792, 0.9937, 0.96], ["O", 0.6085, 0.7425, 0.9102], ["O", 0.8383, 0.0055, 0.6707], ["O", 0.5254, 0.5455, 0.6229], ["Si", 0.167, 0.1784, 0.6325], ["O", 0.3564, 0.9338, 0.6824], ["Ta", 0.749, 0.4523, 0.8902], ["Ta", 0.1486, 0.641, 0.8845], ["Ta", 0.2848, 0.43, 0.8442], ["O", 0.3035, 0.171, 0.6225], ["O", 0.682, 0.0149, 0.9125], ["O", 0.4355, 0.187, 0.6702], ["O", 0.1962, 0.8218, 0.6244], ["Ta", 0.2251, 0.7605, 0.7088], ["O", 0.3274, 0.3545, 0.9247], ["Ta", 0.141, 0.1986, 0.7048], ["O", 0.3384, 0.2213, 0.9643], ["O", 0.1827, 0.3094, 0.767], ["O", 0.2127, 0.0304, 0.9267]]}, "structure_after_r2scan": {"lattice_angstrom": [[9.567, 5.524, 0.0], [-9.567, 5.524, 0.0], [0.0, 0.0, 47.927]], "sites_fractional": [["Ga", 0.9994, 0.4995, 0.5841], ["Ga", 0.1686, 0.8348, 0.5851], ["Ga", 0.0015, 0.0026, 0.585], ["Ga", 0.1657, 0.3329, 0.5847], ["Ga", 0.3346, 0.6659, 0.5853], ["Ga", 0.3294, 0.1694, 0.5855], ["Ga", 0.5006, 0.5019, 0.5856], ["Ga", 0.668, 0.8357, 0.5847], ["Ga", 0.4993, 0.0007, 0.5848], ["Ga", 0.6637, 0.3335, 0.5862], ["Ga", 0.8353, 0.6676, 0.585], ["Ga", 0.8334, 0.1659, 0.5844], ["N", 0.1689, 0.6677, 0.572], ["N", 0.3335, 0.0026, 0.5726], ["N", 0.1656, 0.1678, 0.5701], ["N", 0.3333, 0.5012, 0.5721], ["N", 0.4991, 0.834, 0.5718], ["N", 0.4991, 0.3347, 0.5725], ["N", 0.6696, 0.6691, 0.5722], ["N", 0.8341, 1.0, 0.5714], ["N", 0.665, 0.1678, 0.5724], ["N", 0.8305, 0.4978, 0.572], ["N", 0.0029, 0.8351, 0.5722], ["N", 0.9984, 0.3334, 0.5719], ["Ga", 0.1675, 0.6671, 0.5312], ["Ga", 0.3332, 0.0007, 0.5315], ["Ga", 0.1665, 0.1667, 0.5307], ["Ga", 0.3332, 0.5, 0.5314], ["Ga", 0.4998, 0.8333, 0.5312], ["Ga", 0.4997, 0.3334, 0.5317], ["Ga", 0.6672, 0.667, 0.5314], ["Ga", 0.8338, 0.9999, 0.5311], ["Ga", 0.6663, 0.1671, 0.5315], ["Ga", 0.8324, 0.4994, 0.5313], ["Ga", 0.0006, 0.8341, 0.5314], ["Ga", 0.0, 0.3331, 0.5312], ["N", 0.0, 0.5, 0.5179], ["N", 0.1667, 0.8333, 0.5179], ["N", 0.0, 0.0, 0.5179], ["N", 0.1667, 0.3333, 0.5179], ["N", 0.3333, 0.6667, 0.5179], ["N", 0.3333, 0.1667, 0.5179], ["N", 0.5, 0.5, 0.5179], ["N", 0.6667, 0.8333, 0.5179], ["N", 0.5, 0.0, 0.5179], ["N", 0.6667, 0.3333, 0.5179], ["N", 0.8333, 0.6667, 0.5179], ["N", 0.8333, 0.1667, 0.5179], ["Ga", 0.0, 0.5, 0.477], ["Ga", 0.1667, 0.8333, 0.477], ["Ga", 0.0, 0.0, 0.477], ["Ga", 0.1667, 0.3333, 0.477], ["Ga", 0.3333, 0.6667, 0.477], ["Ga", 0.3333, 0.1667, 0.477], ["Ga", 0.5, 0.5, 0.477], ["Ga", 0.6667, 0.8333, 0.477], ["Ga", 0.5, 0.0, 0.477], ["Ga", 0.6667, 0.3333, 0.477], ["Ga", 0.8333, 0.6667, 0.477], ["Ga", 0.8333, 0.1667, 0.477], ["N", 0.1667, 0.6667, 0.4637], ["N", 0.3333, 1.0, 0.4637], ["N", 0.1667, 0.1667, 0.4637], ["N", 0.3333, 0.5, 0.4637], ["N", 0.5, 0.8333, 0.4637], ["N", 0.5, 0.3333, 0.4637], ["N", 0.6667, 0.6667, 0.4637], ["N", 0.8333, 1.0, 0.4637], ["N", 0.6667, 0.1667, 0.4637], ["N", 0.8333, 0.5, 0.4637], ["N", 0.0, 0.8333, 0.4637], ["N", 1.0, 0.3333, 0.4637], ["Ga", 0.1667, 0.6667, 0.4228], ["Ga", 0.3333, 1.0, 0.4228], ["Ga", 0.1667, 0.1667, 0.4228], ["Ga", 0.3333, 0.5, 0.4228], ["Ga", 0.5, 0.8333, 0.4228], ["Ga", 0.5, 0.3333, 0.4228], ["Ga", 0.6667, 0.6667, 0.4228], ["Ga", 0.8333, 1.0, 0.4228], ["Ga", 0.6667, 0.1667, 0.4228], ["Ga", 0.8333, 0.5, 0.4228], ["Ga", 0.0, 0.8333, 0.4228], ["Ga", 1.0, 0.3333, 0.4228], ["N", 0.0, 0.5, 0.4095], ["N", 0.1667, 0.8333, 0.4095], ["N", 0.0, 0.0, 0.4095], ["N", 0.1667, 0.3333, 0.4095], ["N", 0.3333, 0.6667, 0.4095], ["N", 0.3333, 0.1667, 0.4095], ["N", 0.5, 0.5, 0.4095], ["N", 0.6667, 0.8333, 0.4095], ["N", 0.5, 0.0, 0.4095], ["N", 0.6667, 0.3333, 0.4095], ["N", 0.8333, 0.6667, 0.4095], ["N", 0.8333, 0.1667, 0.4095], ["Ga", 0.0, 0.5, 0.3687], ["Ga", 0.1667, 0.8333, 0.3687], ["Ga", 0.0, 0.0, 0.3687], ["Ga", 0.1667, 0.3333, 0.3687], ["Ga", 0.3333, 0.6667, 0.3687], ["Ga", 0.3333, 0.1667, 0.3687], ["Ga", 0.5, 0.5, 0.3687], ["Ga", 0.6667, 0.8333, 0.3687], ["Ga", 0.5, 0.0, 0.3687], ["Ga", 0.6667, 0.3333, 0.3687], ["Ga", 0.8333, 0.6667, 0.3687], ["Ga", 0.8333, 0.1667, 0.3687], ["N", 0.1667, 0.6667, 0.3553], ["N", 0.3333, 1.0, 0.3553], ["N", 0.1667, 0.1667, 0.3553], ["N", 0.3333, 0.5, 0.3553], ["N", 0.5, 0.8333, 0.3553], ["N", 0.5, 0.3333, 0.3553], ["N", 0.6667, 0.6667, 0.3553], ["N", 0.8333, 1.0, 0.3553], ["N", 0.6667, 0.1667, 0.3553], ["N", 0.8333, 0.5, 0.3553], ["N", 0.0, 0.8333, 0.3553], ["N", 1.0, 0.3333, 0.3553], ["H", 0.3333, 1.0, 0.334], ["H", 0.1667, 0.1667, 0.334], ["H", 0.3333, 0.5, 0.334], ["H", 0.5, 0.8333, 0.334], ["H", 0.6667, 0.6667, 0.334], ["H", 0.6667, 0.1667, 0.334], ["H", 0.8333, 0.5, 0.334], ["H", 0.0, 0.8333, 0.334], ["H", 1.0, 0.3333, 0.334], ["Ga", 0.0013, 0.5007, 0.0007], ["Ga", 0.1687, 0.8334, 0.0015], ["Ga", 0.0008, 0.002, 0.0012], ["Ga", 0.1642, 0.3302, 0.001], ["Ga", 0.3353, 0.6653, 0.0012], ["Ga", 0.3352, 0.1698, 0.002], ["Ga", 0.5052, 0.5047, 0.0009], ["Ga", 0.6714, 0.8328, 0.9992], ["Ga", 0.4966, 0.9964, 0.9987], ["Ga", 0.6601, 0.3257, 0.9979], ["Ga", 0.8351, 0.6665, 0.0004], ["Ga", 0.8265, 0.1633, 0.9989], ["N", 0.168, 0.6657, 0.0144], ["N", 0.3349, 0.0025, 0.0137], ["N", 0.1682, 0.1684, 0.0147], ["N", 0.3338, 0.496, 0.0137], ["N", 0.5032, 0.833, 0.0126], ["N", 0.5031, 0.3366, 0.0138], ["N", 0.6699, 0.6682, 0.0144], ["N", 0.8335, 0.002, 0.0132], ["N", 0.6615, 0.1637, 0.0132], ["N", 0.8303, 0.4943, 0.0119], ["N", 0.0019, 0.8348, 0.0135], ["N", 0.996, 0.3297, 0.0128], ["Ga", 0.1669, 0.6664, 0.0546], ["Ga", 0.3343, 0.0006, 0.0542], ["Ga", 0.167, 0.1672, 0.0548], ["Ga", 0.3336, 0.4991, 0.0543], ["Ga", 0.5011, 0.834, 0.0536], ["Ga", 0.5013, 0.3343, 0.0542], ["Ga", 0.6671, 0.6673, 0.0544], ["Ga", 0.833, 0.0005, 0.0539], ["Ga", 0.6657, 0.1665, 0.0537], ["Ga", 0.8321, 0.4985, 0.0534], ["Ga", 0.0002, 0.8336, 0.0542], ["Ga", 0.9989, 0.3322, 0.0538], ["N", 0.0, 0.5, 0.0675], ["N", 0.1667, 0.8333, 0.0675], ["N", 0.0, 0.0, 0.0675], ["N", 0.1667, 0.3333, 0.0675], ["N", 0.3333, 0.6667, 0.0675], ["N", 0.3333, 0.1667, 0.0675], ["N", 0.5, 0.5, 0.0675], ["N", 0.6667, 0.8333, 0.0675], ["N", 0.5, 0.0, 0.0675], ["N", 0.6667, 0.3333, 0.0675], ["N", 0.8333, 0.6667, 0.0675], ["N", 0.8333, 0.1667, 0.0675], ["Ga", 0.0, 0.5, 0.1084], ["Ga", 0.1667, 0.8333, 0.1084], ["Ga", 0.0, 0.0, 0.1084], ["Ga", 0.1667, 0.3333, 0.1084], ["Ga", 0.3333, 0.6667, 0.1084], ["Ga", 0.3333, 0.1667, 0.1084], ["Ga", 0.5, 0.5, 0.1084], ["Ga", 0.6667, 0.8333, 0.1084], ["Ga", 0.5, 0.0, 0.1084], ["Ga", 0.6667, 0.3333, 0.1084], ["Ga", 0.8333, 0.6667, 0.1084], ["Ga", 0.8333, 0.1667, 0.1084], ["N", 0.1667, 0.6667, 0.1217], ["N", 0.3333, 1.0, 0.1217], ["N", 0.1667, 0.1667, 0.1217], ["N", 0.3333, 0.5, 0.1217], ["N", 0.5, 0.8333, 0.1217], ["N", 0.5, 0.3333, 0.1217], ["N", 0.6667, 0.6667, 0.1217], ["N", 0.8333, 1.0, 0.1217], ["N", 0.6667, 0.1667, 0.1217], ["N", 0.8333, 0.5, 0.1217], ["N", 0.0, 0.8333, 0.1217], ["N", 1.0, 0.3333, 0.1217], ["Ga", 0.1667, 0.6667, 0.1626], ["Ga", 0.3333, 1.0, 0.1626], ["Ga", 0.1667, 0.1667, 0.1626], ["Ga", 0.3333, 0.5, 0.1626], ["Ga", 0.5, 0.8333, 0.1626], ["Ga", 0.5, 0.3333, 0.1626], ["Ga", 0.6667, 0.6667, 0.1626], ["Ga", 0.8333, 1.0, 0.1626], ["Ga", 0.6667, 0.1667, 0.1626], ["Ga", 0.8333, 0.5, 0.1626], ["Ga", 0.0, 0.8333, 0.1626], ["Ga", 1.0, 0.3333, 0.1626], ["N", 0.0, 0.5, 0.1759], ["N", 0.1667, 0.8333, 0.1759], ["N", 0.0, 0.0, 0.1759], ["N", 0.1667, 0.3333, 0.1759], ["N", 0.3333, 0.6667, 0.1759], ["N", 0.3333, 0.1667, 0.1759], ["N", 0.5, 0.5, 0.1759], ["N", 0.6667, 0.8333, 0.1759], ["N", 0.5, 0.0, 0.1759], ["N", 0.6667, 0.3333, 0.1759], ["N", 0.8333, 0.6667, 0.1759], ["N", 0.8333, 0.1667, 0.1759], ["Ga", 0.0, 0.5, 0.2168], ["Ga", 0.1667, 0.8333, 0.2168], ["Ga", 0.0, 0.0, 0.2168], ["Ga", 0.1667, 0.3333, 0.2168], ["Ga", 0.3333, 0.6667, 0.2168], ["Ga", 0.3333, 0.1667, 0.2168], ["Ga", 0.5, 0.5, 0.2168], ["Ga", 0.6667, 0.8333, 0.2168], ["Ga", 0.5, 0.0, 0.2168], ["Ga", 0.6667, 0.3333, 0.2168], ["Ga", 0.8333, 0.6667, 0.2168], ["Ga", 0.8333, 0.1667, 0.2168], ["N", 0.1667, 0.6667, 0.2301], ["N", 0.3333, 1.0, 0.2301], ["N", 0.1667, 0.1667, 0.2301], ["N", 0.3333, 0.5, 0.2301], ["N", 0.5, 0.8333, 0.2301], ["N", 0.5, 0.3333, 0.2301], ["N", 0.6667, 0.6667, 0.2301], ["N", 0.8333, 1.0, 0.2301], ["N", 0.6667, 0.1667, 0.2301], ["N", 0.8333, 0.5, 0.2301], ["N", 0.0, 0.8333, 0.2301], ["N", 1.0, 0.3333, 0.2301], ["H", 0.3333, 1.0, 0.2514], ["H", 0.1667, 0.1667, 0.2514], ["H", 0.3333, 0.5, 0.2514], ["H", 0.5, 0.8333, 0.2514], ["H", 0.6667, 0.6667, 0.2514], ["H", 0.6667, 0.1667, 0.2514], ["H", 0.8333, 0.5, 0.2514], ["H", 0.0, 0.8333, 0.2514], ["H", 1.0, 0.3333, 0.2514], ["O", 0.8034, 0.6946, 0.7155], ["Ta", 0.4987, 0.3615, 0.9398], ["O", 0.1098, 0.4618, 0.9072], ["O", 0.8918, 0.525, 0.673], ["Ta", 0.7422, 0.7148, 0.9373], ["O", 0.1486, 0.0709, 0.7931], ["O", 0.3626, 0.3477, 0.8683], ["Ta", 0.3685, 0.0693, 0.7071], ["O", 0.3972, 0.5338, 0.6762], ["O", 0.2821, 0.639, 0.7238], ["O", 0.246, 0.0678, 0.8727], ["O", 0.8742, 0.6733, 0.6224], ["Ta", 0.733, 0.0528, 0.7899], ["O", 0.0345, 0.5067, 0.9624], ["O", 0.5108, 0.2855, 0.9033], ["O", 0.7401, 0.2415, 0.7903], ["O", 0.5106, 0.8331, 0.665], ["Ta", 0.434, 0.2098, 0.867], ["O", 0.6915, 0.7145, 0.6682], ["O", 0.6496, 0.4111, 0.6892], ["O", 0.4711, 0.0635, 0.8567], ["O", 0.1506, 0.3306, 0.9607], ["Ta", 0.6957, 0.0035, 0.6476], ["Ta", 0.6443, 0.1202, 0.9339], ["O", 0.1219, 0.5073, 0.7707], ["O", 0.244, 0.7665, 0.8557], ["O", 0.4717, 0.1921, 0.7696], ["Ta", 0.3329, 0.1001, 0.7975], ["O", 0.4817, 0.9807, 0.6245], ["O", 0.4206, 0.5766, 0.7659], ["O", 0.3393, 0.9484, 0.8091], ["Ta", 0.7927, 0.7623, 0.8513], ["O", 0.4993, 0.8351, 0.8727], ["O", 0.9439, 0.5395, 0.8815], ["O", 0.4272, 0.5177, 0.8209], ["O", 0.4043, 0.2259, 0.8254], ["Ta", 0.0005, 0.6517, 0.644], ["O", 0.8467, 0.6755, 0.9628], ["O", 0.0655, 0.1061, 0.9055], ["O", 0.6563, 0.8492, 0.6228], ["O", 0.1579, 0.3102, 0.6221], ["Si", 0.6273, 0.8586, 0.8931], ["O", 0.7448, 0.8816, 0.8691], ["O", 0.698, 0.7159, 0.8168], ["O", 0.7458, 0.2891, 0.9114], ["O", 0.9268, 0.1095, 0.7921], ["O", 0.6424, 0.3267, 0.625], ["Ta", 0.075, 0.9424, 0.8928], ["Ta", 0.8214, 0.5381, 0.7088], ["O", 0.1492, 0.1765, 0.6674], ["Ta", 0.6021, 0.2713, 0.6616], ["O", 0.7377, 0.6027, 0.8698], ["Ta", 0.527, 0.6877, 0.7964], ["Ta", 0.1775, 0.5063, 0.9439], ["O", 0.2672, 0.707, 0.9182], ["O", 0.4575, 0.0314, 0.9132], ["O", 0.6061, 0.2844, 0.9594], ["O", 0.5455, 0.1588, 0.7195], ["Ta", 0.5079, 0.6478, 0.6508], ["O", 0.5474, 0.5221, 0.9623], ["Ta", 0.6524, 0.2323, 0.7567], ["Si", 0.0967, 0.1869, 0.794], ["O", 0.3544, 0.6796, 0.6254], ["Ta", 0.2304, 0.4739, 0.7505], ["O", 0.6819, 0.516, 0.9207], ["Ta", 0.4271, 0.8886, 0.842], ["Ta", 0.2941, 0.8931, 0.9311], ["O", 0.2608, 0.9055, 0.7304], ["Ta", 0.8571, 0.8406, 0.6864], ["O", 0.1275, 0.3392, 0.7184], ["O", 0.0204, 0.6353, 0.7192], ["O", 0.6657, 0.1474, 0.6678], ["O", 0.3356, 0.6329, 0.9638], ["O", 0.7703, 0.4081, 0.7391], ["O", 0.2175, 0.5268, 0.8603], ["O", 0.6693, 0.0721, 0.7523], ["O", 0.1389, 0.2674, 0.824], ["O", 0.7096, 0.8243, 0.9623], ["O", 0.0213, 0.0282, 0.6227], ["Ta", 0.3481, 0.8268, 0.6462], ["O", 0.8956, 0.8258, 0.9129], ["O", 0.1733, 0.679, 0.6694], ["O", 0.1352, 0.8044, 0.9009], ["O", 0.0079, 0.5199, 0.6221], ["O", 0.627, 0.0019, 0.8215], ["O", 0.199, 0.8306, 0.9644], ["O", 0.9876, 0.868, 0.856], ["O", 0.0349, 0.0492, 0.9644], ["O", 0.6529, 0.8608, 0.7784], ["O", 0.9918, 0.8153, 0.6705], ["Ta", 0.1689, 0.1692, 0.9392], ["O", 0.8037, 0.1371, 0.622], ["O", 0.274, 0.1667, 0.7193], ["O", 0.9716, 0.0045, 0.713], ["O", 0.7752, 0.1523, 0.9618], ["O", 0.645, 0.3393, 0.859], ["O", 0.4235, 0.7523, 0.8135], ["O", 0.4818, 0.9853, 0.9601], ["O", 0.6036, 0.7261, 0.9109], ["O", 0.8209, 0.9884, 0.671], ["O", 0.5095, 0.5309, 0.6229], ["Si", 0.1585, 0.1719, 0.6328], ["O", 0.3387, 0.912, 0.6829], ["Ta", 0.743, 0.435, 0.89], ["Ta", 0.143, 0.626, 0.8847], ["Ta", 0.2817, 0.4159, 0.8446], ["O", 0.2986, 0.1708, 0.6228], ["O", 0.6808, 0.9983, 0.912], ["O", 0.414, 0.1633, 0.6708], ["O", 0.1841, 0.8129, 0.6246], ["Ta", 0.206, 0.736, 0.7088], ["O", 0.3298, 0.3452, 0.9249], ["Ta", 0.1229, 0.1793, 0.705], ["O", 0.3396, 0.2097, 0.964], ["O", 0.1827, 0.2942, 0.7693], ["O", 0.2095, 0.0175, 0.927]]}, "definitions": "The barrier for holes is the channel's valence edge less the insulator's, and that for electrons is the insulator's conduction edge less the channel's. By our own rule, the glass's valence edge passes over one filled level for every 20 anions, which in oxides usually puts it 0.2 to 0.7 eV under the highest, and with nitrogen can put it further. Its conduction edge passes over up to as many empty levels that are spread over fewer than ten atoms.", "run_times": ["r²SCAN and HSE06 on the channel's crystal (4 atoms): 11 s on 16 vCPUs (Intel Xeon).", "melt, quench and vibrations of the glass with PET-MAD, 6 runs (100 atoms): 1,555 to 1,980 s each on 4 vCPUs (AMD EPYC).", "r²SCAN relaxation of the glass in the DFT code, 6 runs (100 atoms): 198 to 371 s each on 16 vCPUs (AMD EPYC, Intel Xeon).", "levels of the glass in the DFT code, once with HSE06 and twice with dielectric-dependent PBE0, 6 runs (100 atoms): 230 to 503 s each on 16 vCPUs (AMD EPYC, Intel Xeon).", "melt and quench of the insulator on the channel with PET-MAD, 10 runs (284 atoms): 719 to 1,578 s each on 16 vCPUs (AMD EPYC, Intel Xeon).", "r²SCAN relaxation of the stack in the DFT code, 10 runs (374 atoms): 384 to 669 s each on 16 vCPUs (AMD EPYC, Intel Xeon)."]}